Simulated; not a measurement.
{"material": "HfO2 with Sc on 6.25% of the cation sites, compensating vacancies on 1.56% of the O sites and uncompensated vacancies on 3.12% of the O sites, stress-free", "wanted": "its permittivity, stiffness and piezoelectric constants", "series": ["HfO2 with 2 Sc on cation sites, 1 anion vacancy and n uncompensated anion vacancies, in a cell of 32 formula units, stress-free: the number n changes", "Fluorite oxides with 2 Sc on cation sites, 1 anion vacancy and 2 uncompensated anion vacancies, in a cell of 32 formula units, stress-free: the host changes", "HfO2 with 2 X on cation sites, 1 anion vacancy and 2 uncompensated anion vacancies, in a cell of 32 formula units, stress-free: the element X changes"], "method": "Plane-wave PAW DFT in our DFT code, at 0 K, in a neutral periodic cell of 32 formula units, Hf30Sc2O61, with a smooth cutoff centred at 570 eV (510 in HSE06). Structures were searched with the learned potential PET-MAD, and relaxed on the forces of r²SCAN+rVV10. The cations are in one fixed quasi-random arrangement. Vacancies and guest anions are on the lowest sites that a search of each stress-free phase found. The search for the tetragonal phase leans against forms in which Hf and Zr lose their eighth bond, so such a form can lie lower. The cell's edges are relaxed and its angles held, but for the monoclinic one. Values in r²SCAN, PBEsol, LDA and HSE06 are each relaxed again in that functional, on its own lattice. Gaps are between the last filled and the first empty level on four k-points that include Γ, after a search for lower electronic states. Optical permittivities and Born charges are by perturbation theory, on k-points that our DFT code refines. The ions' harmonic response, the stiffness and the Berry phases are by finite differences on the k-point (¼, ¼, ¼), and in HSE06 on those four points.", "definitions": "Permittivities are relative and at fixed strain, stiffnesses are at fixed field, and piezoelectric constants are the proper ones. All are those of one domain, with no part from moving walls, hopping defects or a change of phase. Axes 1, 2 and 3 are x, y and z, which lie along or near each cell's a, b and c. In the polar phase a is the long axis, and c points along the polarisation as counted from the fluorite structure. The tetragonal phase has a cell like the fluorite's, and its fourfold axis is that of its largest shift, which is usually a. d33f is along c, with the plane across it clamped. A mean is a third of the trace. The effective polar frequency is that at which one vibration with all the Born charges' strength would give the ions' part of the permittivity. The shifts are means along axis 3, for a field or a strain along it, and linearity is tested only there. Coordinations are Hoppe's effective ones.", "known_errors": ["Mean errors of r²SCAN+rVV10 against measurements at room temperature, with marks that were set beforehand: monoclinic and polar fluorites' static permittivity, 17% on 4 values (mark 25%); bulk yttria-stabilised zirconia's static permittivity, 21% on 4 values (mark 20%) and 44% on 1 change with doping, which misses; doped tetragonal and cubic films' static permittivity, 41% on 6 values (mark 25%), which misses; yttria-stabilised zirconia's optical permittivity, 9% on 1 value (mark 10%).", "For HfO2 and its alloys alone, the sizes were off by these amounts: static permittivity −31 to +145% (8 values).", "For ZrO2 and its alloys alone, the sizes were off by these amounts: static permittivity −11 to +27% (6 values); optical permittivity +9% (1 value).", "Laboratories differ by up to about half on these permittivities. Stiffnesses, piezoelectric constants, strained films and uncompensated vacancies weren't checked against measurements.", "Against denser k-meshes, in one or two doped cells, the semilocal permittivities, stiffnesses and e33 moved by 0.2% at most, and the shears' e by under 2%, but the one k-point splits tetragonal HfO2's two equal principal values by up to 6%.", "In 16 polar cells VASP, along our DFT code's patterns of shifts, differed on average by 2.9% in the ions' part of ε33, 3.7% in e33 and 0.6% in C33.", "In 3 doped hafnias, the standard deviation between two or three quasi-random arrangements was 0 to 2% in the monoclinic phase's mean static permittivity, 1 to 5% in the polar one's, 18 to 39% in the tetragonal one's and 7 to 43% in e33.", "In 5 doped zirconias, the standard deviation between two or three quasi-random arrangements was 0 to 1% in the monoclinic phase's mean static permittivity, 1 to 10% in the polar one's, 2 to 7% in the tetragonal one's and 3 to 32% in e33."], "doubts": ["Some of these results are doubtful; see the notes after them."], "phases": {"polar orthorhombic (Pca2₁)": {"mean_static_permittivity": {"r²SCAN+rVV10": 21.1, "r²SCAN": 21.7, "PBEsol": 22.6, "LDA": 21.5, "HSE06": 20.9}, "static_permittivity_11_22_33": {"r²SCAN+rVV10": [18.9, 22.3, 22.3], "r²SCAN": [19.3, 23.0, 22.9], "PBEsol": [20.1, 24.1, 23.4], "LDA": [19.2, 23.0, 22.2], "HSE06": [18.5, 22.0, 22.2]}, "mean_optical_permittivity": {"r²SCAN+rVV10": 5.07, "r²SCAN": 5.03, "PBEsol": 5.55, "LDA": 5.61, "HSE06": 4.68}, "e33_C_per_m2": {"r²SCAN+rVV10": -1.51, "r²SCAN": -1.37, "PBEsol": -1.46, "LDA": -1.62, "HSE06": -1.36}, "e31_C_per_m2": {"r²SCAN+rVV10": -1.35, "r²SCAN": -1.57, "PBEsol": -1.31, "LDA": -1.06, "HSE06": -1.6}, "e32_C_per_m2": {"r²SCAN+rVV10": -1.32, "r²SCAN": -1.3, "PBEsol": -1.29, "LDA": -1.27, "HSE06": -1.25}, "e15_C_per_m2": {"r²SCAN+rVV10": -0.21, "r²SCAN": -0.26, "PBEsol": -0.2, "LDA": -0.13, "HSE06": -0.28}, "e24_C_per_m2": {"r²SCAN+rVV10": 0.58, "r²SCAN": 0.57, "PBEsol": 0.62, "LDA": 0.66, "HSE06": 0.5}, "d33_pm_per_V": {"r²SCAN+rVV10": -2.8, "r²SCAN": -2.2, "PBEsol": -2.8, "LDA": -3.4, "HSE06": -2.2}, "d31_pm_per_V": {"r²SCAN+rVV10": -2.0, "r²SCAN": -3.1, "PBEsol": -2.0, "LDA": -0.8, "HSE06": -3.4}, "d32_pm_per_V": {"r²SCAN+rVV10": -1.7, "r²SCAN": -1.5, "PBEsol": -1.7, "LDA": -1.7, "HSE06": -1.3}, "d15_pm_per_V": {"r²SCAN+rVV10": -2.3, "r²SCAN": -3.2, "PBEsol": -2.4, "LDA": -1.4, "HSE06": -3.5}, "d24_pm_per_V": {"r²SCAN+rVV10": 6.5, "r²SCAN": 6.5, "PBEsol": 7.5, "LDA": 7.6, "HSE06": 5.5}, "d33f_pm_per_V": {"r²SCAN+rVV10": -3.95, "r²SCAN": -3.58, "PBEsol": -4.02, "LDA": -4.32, "HSE06": -3.47}, "C11_C22_C33_GPa": {"r²SCAN+rVV10": [381, 388, 382], "r²SCAN": [361, 387, 385], "PBEsol": [364, 369, 363], "LDA": [398, 386, 375], "HSE06": [354, 394, 391]}, "C23_C13_C12_GPa": {"r²SCAN+rVV10": [130, 117, 152], "r²SCAN": [128, 109, 142], "PBEsol": [126, 116, 147], "LDA": [135, 132, 165], "HSE06": [129, 104, 138]}, "C44_C55_C66_GPa": {"r²SCAN+rVV10": [89, 89, 124], "r²SCAN": [88, 83, 120], "PBEsol": [83, 83, 117], "LDA": [87, 92, 127], "HSE06": [90, 81, 119]}, "Hill_bulk_and_shear_moduli_GPa": {"r²SCAN+rVV10": [216, 109], "r²SCAN": [210, 106], "PBEsol": [208, 102], "LDA": [224, 108], "HSE06": [208, 107]}, "gap_eV": {"r²SCAN+rVV10": 1.52, "r²SCAN": 1.58, "PBEsol": 1.26, "LDA": 1.17, "HSE06": 2.25}, "lattice_constants_A": {"r²SCAN+rVV10": [5.223, 5.013, 5.04], "r²SCAN": [5.238, 5.025, 5.056], "PBEsol": [5.219, 5.012, 5.037], "LDA": [5.173, 4.971, 4.992], "HSE06": [5.236, 5.029, 5.059]}, "what_explains_them_in_r²SCAN+rVV10": {"volume_per_cation_site_A3": 32.99, "density_g_per_cm3": 10.099, "by_element": {"Sc": {"coordination": 6.2, "bond_A": 2.133, "bader_charge_e": 2.11, "mean_born_charge_e": 4.03, "shift_against_O_pm_per_MV_per_cm": 0.89, "shift_against_O_pm_per_percent_of_strain": -1.5}, "Hf": {"coordination": 6.5, "bond_A": 2.124, "bader_charge_e": 2.64, "mean_born_charge_e": 5.09, "shift_against_O_pm_per_MV_per_cm": 0.71, "shift_against_O_pm_per_percent_of_strain": -1.08}, "O": {"coordination": 3.4, "bond_A": 2.124, "bader_charge_e": -1.37, "mean_born_charge_e": -2.63}}, "largest_shear_stress_that_the_held_shape_leaves_GPa": 0.7, "anions'_mean_polar_shift_A": 0.279, "vacancies'_and_guest_anions'_sites": [{"what": "anion vacancy", "bonded_sites": ["Hf", "Hf", "Hf", "Hf"], "nearest_dopant_A": 4.0, "nearest_vacancy_A": 3.9}, {"what": "anion vacancy", "bonded_sites": ["Hf", "Hf", "Sc"], "nearest_dopant_A": 2.0, "nearest_vacancy_A": 3.9}, {"what": "anion vacancy", "bonded_sites": ["Hf", "Hf", "Hf", "Hf"], "nearest_dopant_A": 5.6, "nearest_vacancy_A": 4.2}], "effective_polar_frequency_per_cm": 314, "ions'_part_of_the_permittivity_33": {"linear": 17.2, "between fields of ±1 MV/cm": 17.2}, "with_the_ions_clamped": {"e33_C_per_m2": 0.57, "C33_GPa": 436}, "ions'_part_of_e33_C_per_m2": {"linear": -2.08, "between strains of ±0.5%": -2.08}}}, "tetragonal (P4₂/nmc)": {"mean_static_permittivity": {"r²SCAN+rVV10": 26.7, "r²SCAN": 26.5, "PBEsol": 27.8, "LDA": 28.1, "HSE06": 25.4}, "static_permittivity's_principal_values": {"r²SCAN+rVV10": [20.0, 27.3, 32.9], "r²SCAN": [20.2, 27.3, 31.9], "PBEsol": [21.7, 27.9, 33.9], "LDA": [21.2, 27.7, 35.3], "HSE06": [19.7, 26.2, 30.3]}, "mean_optical_permittivity": {"r²SCAN+rVV10": 5.03, "r²SCAN": 4.99, "PBEsol": 5.52, "LDA": 5.6, "HSE06": 4.66}, "Hill_bulk_and_shear_moduli_GPa": {"r²SCAN+rVV10": [201, 78]}, "gap_eV": {"r²SCAN+rVV10": 1.41, "r²SCAN": 1.44, "PBEsol": 1.08, "LDA": 0.99, "HSE06": 2.12}, "lattice_constants_A": {"r²SCAN+rVV10": [5.137, 5.077, 5.042], "r²SCAN": [5.157, 5.092, 5.054], "PBEsol": [5.129, 5.081, 5.04], "LDA": [5.074, 5.035, 4.997], "HSE06": [5.153, 5.092, 5.056]}, "share_of_Hf_and_Zr_with_eight_bonds_of_those_that_vacancies_allow": {"r²SCAN+rVV10": 0.43, "r²SCAN": 0.27, "PBEsol": 0.37, "LDA": 0.53, "HSE06": 0.32}, "what_explains_them_in_r²SCAN+rVV10": {"volume_per_cation_site_A3": 32.87, "density_g_per_cm3": 10.136, "by_element": {"Sc": {"coordination": 5.6, "bond_A": 2.172, "bader_charge_e": 1.98, "mean_born_charge_e": 3.5, "shift_against_O_pm_per_MV_per_cm": 1.27}, "Hf": {"coordination": 6.5, "bond_A": 2.131, "bader_charge_e": 2.66, "mean_born_charge_e": 5.11, "shift_against_O_pm_per_MV_per_cm": 1.02}, "O": {"coordination": 3.4, "bond_A": 2.134, "bader_charge_e": -1.37, "mean_born_charge_e": -2.63}}, "largest_shear_stress_that_the_held_shape_leaves_GPa": 0.5, "anions'_mean_tetragonal_shift_along_a_b_c_A": [0.26, 0.03, 0.0], "vacancies'_and_guest_anions'_sites": [{"what": "anion vacancy", "bonded_sites": ["Hf", "Hf", "Hf", "Sc"], "nearest_dopant_A": 2.1, "nearest_vacancy_A": 3.6}, {"what": "anion vacancy", "bonded_sites": ["Hf", "Hf", "Hf", "Sc"], "nearest_dopant_A": 2.1, "nearest_vacancy_A": 3.6}, {"what": "anion vacancy", "bonded_sites": ["Hf", "Hf", "Hf", "Hf"], "nearest_dopant_A": 4.0, "nearest_vacancy_A": 5.2}], "effective_polar_frequency_per_cm": 267, "ions'_part_of_the_permittivity_33": {"linear": 25.6, "between fields of ±1 MV/cm": 25.7}}}, "monoclinic (P2₁/c)": {"mean_static_permittivity": {"r²SCAN+rVV10": 17.4, "r²SCAN": 17.8, "PBEsol": 18.4, "LDA": 17.7, "HSE06": 17.0}, "static_permittivity's_principal_values": {"r²SCAN+rVV10": [14.6, 17.9, 19.6], "r²SCAN": [15.0, 18.3, 20.0], "PBEsol": [15.5, 19.0, 20.8], "LDA": [14.8, 18.2, 20.0], "HSE06": [14.6, 17.4, 19.1]}, "mean_optical_permittivity": {"r²SCAN+rVV10": 4.94, "r²SCAN": 4.91, "PBEsol": 5.39, "LDA": 5.46, "HSE06": 4.57}, "Hill_bulk_and_shear_moduli_GPa": {"r²SCAN+rVV10": [190, 98]}, "gap_eV": {"r²SCAN+rVV10": 1.05, "r²SCAN": 1.07, "PBEsol": 0.85, "LDA": 0.77, "HSE06": 1.64}, "lattice_constants_A": {"r²SCAN+rVV10": [5.25, 5.093, 5.169], "r²SCAN": [5.278, 5.114, 5.172], "PBEsol": [5.254, 5.096, 5.166], "LDA": [5.2, 5.048, 5.13], "HSE06": [5.284, 5.126, 5.165]}, "what_explains_them_in_r²SCAN+rVV10": {"angles_deg": [90.0, 90.0, 99.2], "volume_per_cation_site_A3": 34.12, "density_g_per_cm3": 9.766, "by_element": {"Sc": {"coordination": 6.1, "bond_A": 2.122, "bader_charge_e": 2.11, "mean_born_charge_e": 4.02, "shift_against_O_pm_per_MV_per_cm": 0.52}, "Hf": {"coordination": 6.5, "bond_A": 2.121, "bader_charge_e": 2.63, "mean_born_charge_e": 5.01, "shift_against_O_pm_per_MV_per_cm": 0.49}, "O": {"coordination": 3.4, "bond_A": 2.122, "bader_charge_e": -1.36, "mean_born_charge_e": -2.6}}, "largest_shear_stress_that_the_held_shape_leaves_GPa": 0.4, "vacancies'_and_guest_anions'_sites": [{"what": "anion vacancy", "bonded_sites": ["Hf", "Hf", "Sc"], "nearest_dopant_A": 2.1, "nearest_vacancy_A": 4.2}, {"what": "anion vacancy", "bonded_sites": ["Hf", "Hf", "Hf", "Hf"], "nearest_dopant_A": 5.9, "nearest_vacancy_A": 2.5}, {"what": "anion vacancy", "bonded_sites": ["Hf", "Hf", "Hf"], "nearest_dopant_A": 5.4, "nearest_vacancy_A": 2.5}], "effective_polar_frequency_per_cm": 351, "ions'_part_of_the_permittivity_33": {"linear": 13.0, "between fields of ±1 MV/cm": 13.0}}}}, "changes": {"from": "HfO2 with Sc on 6.25% of the cation sites and compensating vacancies on 1.56% of the O sites, stress-free", "the polar phase's mean static permittivity": {"r²SCAN+rVV10": 0.3, "r²SCAN": 0.3, "PBEsol": 0.5, "LDA": 0.5, "HSE06": 0.3, "methods_agree_on_the_sign": "yes"}, "the polar phase's e33, in C/m²": {"r²SCAN+rVV10": -0.26, "r²SCAN": -0.24, "PBEsol": -0.26, "LDA": -0.3, "HSE06": -0.21, "methods_agree_on_the_sign": "yes"}, "the polar phase's d33 with its plane clamped, in pm/V": {"r²SCAN+rVV10": -0.87, "r²SCAN": -0.79, "PBEsol": -0.92, "LDA": -1.03, "HSE06": -0.67, "methods_agree_on_the_sign": "yes"}, "the tetragonal phase's mean static permittivity": {"r²SCAN+rVV10": -40.0, "r²SCAN": -7.6, "PBEsol": -46.9, "LDA": -20.1, "HSE06": -61.9, "methods_agree_on_the_sign": "yes", "note": "In at least one method the other case's tetragonal cell is far from its pure phase."}, "the monoclinic phase's mean static permittivity": {"r²SCAN+rVV10": 0.3, "r²SCAN": 0.4, "PBEsol": 0.4, "LDA": 0.5, "HSE06": 0.2, "methods_agree_on_the_sign": "too close to tell"}}, "r²SCAN+rVV10_structure_of_the_polar_phase": {"cell_A": [[10.445, 0.0, 0.0], [0.0, 10.026, 0.0], [0.0, 0.0, 10.081]], "fractional_positions": {"Sc": "0.9840 0.9936 0.9975; 0.7760 0.4728 0.7416", "Hf": "0.9830 0.9905 0.5008; 0.0135 0.7573 0.7548; 0.0176 0.7599 0.2492; 0.9803 0.4917 0.9988; 0.9840 0.4910 0.4992; 0.0177 0.2570 0.7519; 0.0169 0.2568 0.2481; 0.7686 0.9893 0.7518; 0.7670 0.9908 0.2492; 0.7381 0.7693 0.0191; 0.7359 0.7569 0.5001; 0.7674 0.4908 0.2511; 0.7357 0.2580 0.0011; 0.7340 0.2565 0.4981; 0.4818 0.9949 0.9929; 0.4844 0.9941 0.4996; 0.4967 0.7693 0.7359; 0.5177 0.7580 0.2503; 0.4866 0.4926 0.0016; 0.4867 0.4894 0.5021; 0.5190 0.2620 0.7510; 0.5164 0.2586 0.2506; 0.2608 0.9933 0.7488; 0.2676 0.9910 0.2502; 0.2317 0.7592 0.9997; 0.2304 0.7569 0.4991; 0.2681 0.4908 0.7528; 0.2671 0.4904 0.2504; 0.2317 0.2598 0.0024; 0.2336 0.2577 0.5001", "O": "0.8612 0.8507 0.8754; 0.8824 0.8526 0.6261; 0.8679 0.8538 0.3765; 0.8841 0.8556 0.1290; 0.9198 0.5924 0.8229; 0.8167 0.5887 0.5671; 0.9356 0.5888 0.3185; 0.8153 0.5904 0.0718; 0.8727 0.3458 0.8757; 0.8851 0.3501 0.6230; 0.8672 0.3543 0.3744; 0.8823 0.3556 0.1252; 0.9341 0.0856 0.8103; 0.8131 0.0851 0.5676; 0.9341 0.0887 0.3208; 0.8122 0.0875 0.0697; 0.6153 0.8689 0.8801; 0.6273 0.8947 0.6268; 0.6172 0.8967 0.3688; 0.5702 0.6594 0.5785; 0.6838 0.6592 0.3227; 0.5728 0.6635 0.0689; 0.6215 0.3986 0.8751; 0.6329 0.3917 0.6233; 0.6173 0.3950 0.3751; 0.6328 0.3940 0.1256; 0.6801 0.1546 0.8236; 0.5651 0.1619 0.5691; 0.6836 0.1610 0.3185; 0.5660 0.1567 0.0714; 0.3602 0.8561 0.8675; 0.3675 0.8544 0.3808; 0.3931 0.8592 0.1233; 0.4421 0.5938 0.8223; 0.3244 0.5992 0.5793; 0.4356 0.5894 0.3227; 0.3202 0.5927 0.0723; 0.3703 0.3568 0.8765; 0.3830 0.3555 0.6256; 0.3678 0.3560 0.3772; 0.3829 0.3550 0.1259; 0.4348 0.0881 0.8147; 0.3153 0.0836 0.5665; 0.4333 0.0903 0.3189; 0.3163 0.0886 0.0663; 0.1149 0.8932 0.8749; 0.1352 0.8914 0.6252; 0.1169 0.8957 0.3757; 0.1398 0.8899 0.1281; 0.1810 0.6569 0.8219; 0.0663 0.6581 0.5720; 0.1843 0.6586 0.3216; 0.0662 0.6599 0.0685; 0.1184 0.3975 0.8756; 0.1356 0.3956 0.6256; 0.1181 0.3930 0.3757; 0.1329 0.3978 0.1259; 0.1864 0.1641 0.8191; 0.0678 0.1588 0.5691; 0.1853 0.1604 0.3181; 0.0669 0.1628 0.0693"}}, "notes_on_the_results": {"doubts": ["In every method the tetragonal cell has distorted with the cell's own period, and only 27 to 53% of the Hf and Zr that could have eight bonds keep them. That can halve its permittivity."]}, "run_times": ["one phase's search with PET-MAD, and its r²SCAN+rVV10 relaxations in our DFT code, 3 runs (95 atoms): 795 to 1,087 s each on 4 vCPUs (AMD EPYC).", "one phase's search with PET-MAD, and its r²SCAN+rVV10 relaxations in our DFT code, 3 runs (95 atoms): 920 to 1,996 s each on 8 vCPUs (AMD EPYC).", "r²SCAN+rVV10 single points in our DFT code with a vacancy on each distinct site, and relaxations with steps from PET-MAD, 6 runs (93 to 94 atoms): 2,107 to 3,609 s each on 8 vCPUs (AMD EPYC).", "r²SCAN+rVV10 relaxations and responses to fields and strains, for 3 phases, in our DFT code (93 atoms): 239 s on one H200.", "the phases relaxed again in r²SCAN, in our DFT code, with steps from PET-MAD (93 atoms): 401 s on 8 vCPUs (AMD EPYC).", "r²SCAN relaxations and responses to fields and strains, for 3 phases, in our DFT code (93 atoms): 129 s on one H200.", "the phases relaxed again in PBEsol, in our DFT code, with steps from PET-MAD (93 atoms): 276 s on 8 vCPUs (AMD EPYC).", "PBEsol relaxations and responses to fields and strains, for 3 phases, in our DFT code (93 atoms): 128 s on one H200.", "the phases relaxed again in LDA, in our DFT code, with steps from PET-MAD (93 atoms): 377 s on 8 vCPUs (AMD EPYC).", "LDA relaxations and responses to fields and strains, for 3 phases, in our DFT code (93 atoms): 94 s on one H200.", "HSE06 relaxations and responses to fields and strains, for 3 phases, in our DFT code (93 atoms): 606 s on one H200."]}